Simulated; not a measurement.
{"material": "amorphous SiO₂/largely crystalline HfO₂ with an oxide layer of 50% Ce and 50% Zr", "family": "dipole layers between amorphous silica and largely crystalline hafnia", "design": {"dopant": "Ce", "codopant": "Zr", "share": 50}, "added_cations_1e14_per_cm2": {"Ce": 3.63, "Zr": 3.63}, "method": "Learned potentials made this structure. NEP89 quenched the two films, and PET-MAD relaxed them, and then, with every mass set to 25 u, melted the middle of the stack at 5000 K, held it at 3200 K for 4.5 ps, cooled it to 1400 K in 9 ps and then to 100 K, and relaxed it. r²SCAN at 500 eV (PAW, Γ point, dipole correction) then relaxed it for up to 12 steps, towards 0.12 eV/Å. Atoms tagged 0 stayed where the potentials put them, and those tagged 2 moved as one body. The undoped stacks' and crystalline oxides' values were calculated beforehand in the DFT code, with the same PAW files. A threshold shift is the vacuum step of a blank, which is the same stack with a layer of HfO₂, less this stack's.", "check_against_measurements": "This method missed its check: for six elements, differences between mean shifts were 0.32 V off, where 0.25 was allowed and predicting no change gives 0.44. That supports a large change's direction, and not its size. The other quantities are unchecked. No measured shift was compared for Ce. No measured shift was compared for Zr.", "limits": "There is no silicon channel, gate metal or fixed charge, and the layer was put at the interface by hand. The potentials have no explicit long-range electrostatics. PET-MAD's energies favour large dipoles more than r²SCAN's do, so it probably exaggerates differences between layers. The slab's free faces can set its gap. The melt's height is fixed by an assumed volume for each oxide, which the added thickness mostly repeats.", "note": "This is one small glass. Its step scatters from glass to glass by 0.6 to 1.2 V, depending on the layer, so only the mean of many is a prediction. A state's shares are as the DFT code divides it among the atoms, and another division would give other shares.", "zero_of_the_shifts": "The blank only adds HfO₂ to HfO₂, which should shift nothing, yet its vacuum step lies 0.26 ± 0.05 V from that of the stack with no layer, for an unknown cause. So the zero of these shifts is unsure by about that much, and those from the blank were mostly more negative than the measured ones.", "threshold_shift_of_all_cells_V": {"mean": -0.404, "standard_error": 0.06, "cells": 124, "mean_from_the_stack_with_no_layer": -0.144}, "r2SCAN": {"vacuum_step_hafnia_less_silica_eV": -0.784, "slab_gap_eV": 1.73, "highest_filled_state_shares": {"O": 0.95, "Si": 0.0, "Hf": 0.05, "Zr": 0.0, "Ce": 0.0}, "lowest_empty_state_shares": {"O": 0.05, "Si": 0.0, "Hf": 0.0, "Zr": 0.0, "Ce": 0.95}, "threshold_shift_V": 0.236, "largest_force_left_eV_per_angstrom": 0.092, "dopants": {"Ce": {"effective_coordination_number": 5.25, "oxygen_bond_angstrom": 2.222, "share_of_its_oxygens_on_Si": 0.05, "share_of_its_oxygens_on_Hf": 0.85}, "Zr": {"effective_coordination_number": 5.3, "oxygen_bond_angstrom": 2.074, "share_of_its_oxygens_on_Si": 0.35, "share_of_its_oxygens_on_Hf": 0.6}}, "Si_O_Si_bridges": 44, "oxygens_on_one_Si": 8, "O_O_bonds": 0}, "structure_from_the_learned_potentials": {"cell_angstrom": [10.5, 10.5, 30.0], "elements": "O O Si Si O O O O O Si O O O Si Si Si O O Si O Si O O Si O Si O Si O O O O O O O Si Si O Si O Si Si Si O O O Si Si O Si O O O O Si O O Si O O O O O O Si O O O O O Si O Hf O O O O Hf Hf Hf O O O O O Hf O Hf O Hf O O O O Hf Hf O O Hf O O O Hf Hf Hf O O O O Hf O O Hf O O Hf Hf O O O O O O O O Hf O Hf O O O O Hf O O O Hf Hf O Hf O O Hf O O O O O O O O O O Zr O Ce Zr O Zr Ce Ce Zr O O O O Ce O", "tags": "010111000101001111101011001110110110000000100001010000011011101101010011221212221111212121112222121211121222112221121122122111121112122122211212111111111111111111111111", "positions_angstrom": [[4.548, 9.423, 6.54], [9.811, 3.374, 9.67], [1.286, 8.733, 9.149], [0.604, 2.44, 10.058], [8.756, 2.15, 19.345], [3.888, 2.18, 11.365], [8.358, 1.677, 8.71], [8.595, 7.397, 8.004], [8.01, 4.345, 7.815], [4.58, 5.673, 10.383], [7.079, 8.586, 6.05], [0.519, 1.354, 11.312], [4.397, 6.359, 8.927], [4.321, 5.8, 7.43], [5.8, 7.793, 12.431], [3.094, 8.837, 13.322], [8.891, 8.549, 10.269], [4.848, 3.005, 16.096], [9.457, 5.664, 11.733], [0.946, 1.65, 8.692], [9.378, 7.272, 9.386], [2.76, 8.645, 8.462], [5.94, 1.517, 9.935], [3.62, 2.789, 12.866], [8.089, 6.135, 5.824], [7.242, 4.876, 6.471], [7.119, 8.832, 12.19], [4.621, 2.503, 9.946], [4.436, 8.716, 12.393], [6.336, 0.711, 5.568], [5.595, 6.609, 11.283], [3.113, 5.696, 11.072], [6.229, 2.314, 7.608], [6.763, 4.608, 15.034], [2.398, 3.879, 12.825], [0.662, 1.818, 7.082], [0.393, 9.435, 6.474], [3.767, 2.085, 8.542], [6.037, 2.273, 6.01], [2.039, 2.406, 6.506], [8.977, 3.139, 8.279], [6.831, 1.205, 8.608], [0.721, 10.298, 11.81], [0.237, 0.528, 6.175], [6.647, 10.227, 7.987], [4.456, 2.57, 5.869], [3.451, 2.866, 7.125], [8.705, 8.55, 11.87], [1.895, 8.942, 6.033], [1.923, 4.7, 11.519], [9.952, 2.892, 6.996], [6.951, 3.549, 5.498], [3.434, 4.455, 7.407], [9.718, 8.455, 5.881], [8.378, 7.651, 6.416], [5.015, 4.109, 10.072], [1.717, 3.571, 10.363], [3.227, 8.516, 6.888], [9.736, 9.76, 12.383], [0.561, 5.484, 11.825], [1.892, 9.952, 12.924], [3.613, 6.975, 6.56], [3.218, 1.629, 13.876], [4.894, 3.625, 13.439], [6.135, 9.835, 6.49], [8.982, 5.93, 10.193], [0.512, 7.299, 9.326], [9.096, 7.094, 12.488], [0.296, 9.447, 8.088], [5.799, 5.492, 6.864], [5.203, 4.111, 14.965], [1.294, 9.476, 10.552], [1.463, 0.137, 22.972], [5.297, 8.891, 22.493], [6.148, 10.166, 15.512], [0.094, 0.141, 24.445], [1.299, 7.125, 20.727], [9.3, 1.886, 24.072], [1.462, 7.137, 22.971], [9.3, 8.885, 24.075], [1.69, 4.926, 15.952], [9.178, 0.045, 20.526], [3.554, 9.311, 14.814], [6.532, 0.172, 20.796], [5.343, 7.14, 24.451], [7.346, 3.627, 19.02], [8.154, 0.136, 24.5], [2.27, 7.146, 18.569], [2.574, 1.887, 22.688], [0.004, 5.475, 20.403], [0.798, 3.604, 20.784], [3.356, 5.457, 18.524], [0.095, 7.14, 24.445], [8.154, 3.637, 24.499], [4.047, 8.886, 24.076], [6.711, 7.137, 22.977], [8.741, 0.455, 17.069], [0.047, 5.393, 22.488], [10.231, 8.83, 20.373], [7.822, 1.887, 22.688], [6.59, 5.261, 18.281], [1.201, 0.127, 20.865], [5.164, 1.853, 20.365], [1.462, 3.637, 22.971], [5.234, 8.976, 20.36], [8.154, 7.136, 24.502], [5.343, 0.139, 24.449], [7.823, 5.388, 22.688], [0.714, 1.377, 18.617], [10.393, 1.771, 20.403], [7.825, 8.886, 22.689], [5.343, 3.639, 24.451], [4.046, 5.386, 24.077], [6.384, 7.525, 16.797], [6.327, 1.829, 18.69], [4.047, 1.886, 24.078], [5.054, 9.045, 16.748], [3.551, 8.422, 19.467], [0.048, 8.891, 22.488], [5.296, 5.392, 22.494], [8.574, 8.542, 15.108], [0.094, 3.638, 24.443], [2.902, 3.638, 24.499], [6.465, 7.392, 20.552], [3.583, 2.347, 19.22], [7.76, 0.272, 19.01], [1.854, 2.25, 16.437], [6.712, 0.136, 22.977], [8.627, 8.839, 18.764], [4.01, 0.182, 20.644], [6.423, 3.47, 20.776], [2.902, 0.137, 24.5], [10.347, 5.356, 16.684], [0.047, 1.892, 22.486], [2.576, 8.887, 22.685], [9.553, 2.079, 14.853], [9.299, 5.387, 24.073], [6.711, 3.637, 22.977], [5.296, 1.892, 22.493], [10.345, 1.819, 16.75], [8.706, 4.966, 19.656], [2.901, 7.137, 24.498], [7.706, 6.777, 19.025], [2.574, 5.387, 22.686], [9.208, 7.138, 20.517], [8.716, 4.399, 12.377], [6.148, 7.154, 13.864], [3.474, 7.661, 16.913], [8.875, 6.732, 17.214], [9.539, 3.599, 17.155], [0.698, 10.459, 15.88], [0.913, 8.874, 18.684], [0.72, 5.681, 18.552], [2.669, 6.605, 15.368], [3.6, 0.07, 17.114], [7.866, 0.282, 14.642], [2.572, 0.601, 15.424], [5.968, 9.568, 18.516], [7.487, 6.757, 15.362], [3.317, 3.77, 17.417], [9.92, 8.821, 16.834], [8.407, 3.615, 14.168], [9.181, 5.403, 14.989], [7.179, 2.013, 13.852], [4.25, 5.36, 15.398], [0.965, 7.294, 16.461], [2.563, 0.194, 19.068], [2.431, 7.376, 13.53]]}, "structure_after_r2SCAN": {"cell_angstrom": [10.5, 10.5, 30.0], "elements": "O O Si Si O O O O O Si O O O Si Si Si O O Si O Si O O Si O Si O Si O O O O O O O Si Si O Si O Si Si Si O O O Si Si O Si O O O O Si O O Si O O O O O O Si O O O O O Si O Hf O O O O Hf Hf Hf O O O O O Hf O Hf O Hf O O O O Hf Hf O O Hf O O O Hf Hf Hf O O O O Hf O O Hf O O Hf Hf O O O O O O O O Hf O Hf O O O O Hf O O O Hf Hf O Hf O O Hf O O O O O O O O O O Zr O Ce Zr O Zr Ce Ce Zr O O O O Ce O", "tags": "010111000101001111101011001110110110000000100001010000011011101101010011221212221111212121112222121211121222112221121122122111121112122122211212111111111111111111111111", "positions_angstrom": [[4.548, 9.423, 6.54], [9.799, 3.39, 9.661], [1.286, 8.733, 9.149], [0.591, 2.464, 10.037], [8.447, 2.343, 19.009], [3.886, 2.208, 11.332], [8.358, 1.677, 8.71], [8.595, 7.397, 8.004], [8.01, 4.345, 7.815], [4.574, 5.66, 10.377], [7.079, 8.586, 6.05], [0.468, 1.385, 11.28], [4.397, 6.359, 8.927], [4.321, 5.8, 7.43], [5.704, 7.892, 12.319], [2.983, 8.852, 13.16], [8.876, 8.56, 10.22], [4.723, 3.264, 16.012], [9.427, 5.674, 11.757], [0.946, 1.65, 8.692], [9.377, 7.258, 9.387], [2.76, 8.645, 8.462], [5.946, 1.518, 9.936], [3.624, 2.815, 12.83], [8.089, 6.135, 5.824], [7.242, 4.876, 6.471], [7.051, 8.883, 12.067], [4.634, 2.516, 9.928], [4.334, 8.816, 12.24], [6.336, 0.711, 5.568], [5.564, 6.648, 11.245], [3.128, 5.629, 11.104], [6.229, 2.314, 7.608], [6.644, 4.843, 14.961], [2.296, 3.779, 12.811], [0.662, 1.818, 7.082], [0.393, 9.435, 6.474], [3.767, 2.085, 8.542], [6.037, 2.273, 6.01], [2.039, 2.406, 6.506], [8.977, 3.139, 8.279], [6.831, 1.205, 8.608], [0.647, 10.338, 11.764], [0.237, 0.528, 6.175], [6.647, 10.227, 7.987], [4.456, 2.57, 5.869], [3.451, 2.866, 7.125], [8.65, 8.578, 11.812], [1.895, 8.942, 6.033], [1.89, 4.678, 11.526], [9.952, 2.892, 6.996], [6.951, 3.549, 5.498], [3.434, 4.455, 7.407], [9.718, 8.455, 5.881], [8.378, 7.651, 6.416], [5.052, 4.115, 10.036], [1.702, 3.592, 10.328], [3.227, 8.516, 6.888], [9.677, 9.787, 12.312], [0.54, 5.487, 11.833], [1.821, 10.062, 12.907], [3.613, 6.975, 6.56], [3.398, 1.603, 13.836], [4.818, 3.796, 13.331], [6.135, 9.835, 6.49], [8.976, 5.924, 10.201], [0.512, 7.299, 9.326], [9.044, 7.137, 12.443], [0.296, 9.447, 8.088], [5.799, 5.492, 6.864], [5.093, 4.334, 14.85], [1.287, 9.488, 10.552], [1.071, 0.279, 22.752], [4.906, 9.033, 22.273], [5.869, 10.201, 15.355], [-0.298, 0.282, 24.225], [0.931, 7.253, 20.528], [8.908, 2.028, 23.853], [1.07, 7.279, 22.751], [8.908, 9.027, 23.855], [1.567, 5.068, 15.864], [8.817, 0.227, 20.279], [3.368, 9.164, 14.72], [6.187, 0.33, 20.581], [4.951, 7.282, 24.231], [6.946, 3.775, 18.85], [7.763, 0.278, 24.281], [2.039, 7.187, 18.523], [2.183, 2.029, 22.469], [-0.393, 5.623, 20.184], [0.403, 3.752, 20.559], [3.041, 5.486, 18.542], [-0.297, 7.282, 24.226], [7.762, 3.779, 24.28], [3.655, 9.027, 23.856], [6.319, 7.279, 22.758], [8.498, 0.585, 16.813], [-0.345, 5.534, 22.268], [9.856, 8.972, 20.154], [7.431, 2.029, 22.469], [6.165, 5.385, 18.102], [0.829, 0.278, 20.621], [4.805, 1.964, 20.165], [1.07, 3.779, 22.752], [4.922, 9.122, 20.176], [7.762, 7.278, 24.282], [4.951, 0.281, 24.23], [7.432, 5.53, 22.468], [0.415, 1.564, 18.365], [10.044, 1.93, 20.151], [7.433, 9.028, 22.469], [4.951, 3.781, 24.232], [3.655, 5.528, 23.858], [6.237, 7.642, 16.773], [5.973, 1.968, 18.49], [3.656, 2.027, 23.858], [4.815, 9.087, 16.593], [3.223, 8.543, 19.364], [-0.344, 9.033, 22.269], [4.905, 5.534, 22.274], [8.348, 8.723, 14.941], [-0.298, 3.78, 24.224], [2.51, 3.78, 24.28], [6.125, 7.53, 20.321], [3.238, 2.438, 18.98], [7.44, 0.437, 18.759], [1.68, 2.292, 16.126], [6.32, 0.278, 22.758], [8.311, 9.012, 18.54], [3.648, 0.314, 20.423], [6.045, 3.609, 20.582], [2.511, 0.278, 24.28], [10.18, 5.564, 16.447], [-0.345, 2.034, 22.267], [2.184, 9.029, 22.465], [9.423, 1.946, 14.497], [8.907, 5.529, 23.854], [6.319, 3.779, 22.758], [4.904, 2.034, 22.274], [10.179, 1.855, 16.424], [8.378, 5.103, 19.311], [2.51, 7.278, 24.279], [7.309, 6.926, 18.742], [2.183, 5.529, 22.467], [8.837, 7.28, 20.273], [8.701, 4.416, 12.433], [5.959, 7.347, 13.798], [3.218, 7.695, 16.863], [8.654, 6.853, 17.047], [9.326, 3.699, 16.41], [0.512, 10.509, 15.73], [0.61, 8.958, 18.488], [0.409, 5.822, 18.351], [2.486, 6.787, 15.194], [3.349, 0.102, 16.92], [7.569, 0.427, 14.478], [2.405, 0.608, 15.217], [5.652, 9.718, 18.335], [7.326, 6.908, 15.228], [3.088, 3.887, 17.24], [9.671, 8.946, 16.669], [8.39, 3.731, 14.297], [9.026, 5.723, 14.776], [6.937, 2.304, 14.124], [4.096, 5.578, 15.181], [0.674, 7.421, 16.093], [2.213, 0.293, 18.846], [2.277, 7.414, 13.27]]}, "run_times": ["melt and quench of 2 cells with the learned potential PET-MAD, 64 runs (168 atoms): 3,961 to 6,236 s each on 4 vCPUs (AMD EPYC, Intel Xeon).", "r²SCAN relaxation, 126 runs (168 atoms): 419 to 7,261 s each on 16 vCPUs (AMD EPYC, Intel Xeon).", "HSE06 single point, 4 runs (168 atoms): 572 to 2,660 s each on 16 vCPUs (AMD EPYC, Intel Xeon).", "r²SCAN relaxation, with no result as it passed its time limit: 21,604 s on 16 vCPUs (AMD EPYC)."]}